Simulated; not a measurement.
{"formula": "Ba2CrUO6", "space_group": "Fm-3m", "property": "refractive index and optical absorption", "method": {"name": "r²SCAN+U by independent particles, moved to HSE06's gap, without excitons, local fields, phonons or spin–orbit coupling", "program": "dft", "known_error": "We have no test on magnets, and in our tests on 54 other crystals with direct gaps over 1.2 eV, it missed the refractive index measured below the gap by 3% on average."}, "notes": ["In a magnet one shift for all transitions is crude, and those within an ion's own shell, which colour many such crystals, are missing. Its magnetic order, with its orbitals, has less symmetry than the given structure, and so adds to any difference between polarisations. Domains, or warmth, would average that part out. With uranium, spin–orbit coupling could lower the edge by anything from almost nothing to about 1.2 eV, and no value from this spectrum is corrected for that. If p, d or f levels of uranium form a band edge, spin–orbit coupling mixes them, which can brighten a weak or forbidden transition, though not one that parity forbids, and can shrink the spread between polarisations. r²SCAN+U misplaces the f levels of uranium, so the transitions from or to them are unreliable.", "Spin–orbit coupling, which is left out, splits a partly filled f shell, and may change the gap and this spectrum markedly.", "The onsets share the error of HSE06's gap. We have no test on such magnets, and in our tests on four magnetic dioxides of actinides HSE06 missed the measured gap by 0.3 eV on average.", "The remaining notes are on the crystal's structure and ground state.", "The ground state's moments on uranium are the spins alone, without the orbital moments that spin–orbit coupling brings. The real moments on uranium, and their order, may be quite different, or they may vanish.", "In our tests on oxides, the gap in r²SCAN with a U missed measured ones by 0.5 eV on average, and was about as often too wide as too narrow.", "With spin–orbit coupling a gap in r²SCAN+U is usually too narrow, so it needn't be nearer the real one than the gap without.", "r²SCAN+U can choose the wrong magnetic order, or give one to a crystal that really has none."], "caution": "Some of these results are doubtful; see the notes after them.", "structure": {"cell": {"a": 8.325}, "sites": [["Ba", "8c", 0.25, 0.25, 0.25], ["Cr", "4a", 0, 0, 0], ["U", "4b", 0.5, 0.5, 0.5], ["O", "24e", 0.2421, 0, 0]], "relaxed_in": "r²SCAN+U (U = 1 eV on Cr and 1 eV on uranium)", "starting_structure": "a calculated one from the Materials Project"}, "values": {"refractive_index_at_long_wavelengths": 2.12, "electronic_permittivity": 4.48, "refractive_index_at_589_nm": 2.17, "abbe_number": 30, "onset_of_direct_absorption_at_1_per_μm_eV": 4.4, "onset_above_band_gap_eV": 0.6, "onset_of_direct_absorption_at_10_per_μm_eV": 4.75, "direct_absorption_at_589_nm_per_μm": 0, "efficiency_of_an_ideal_solar_cell_0.5_μm_thick_by_direct_absorption_percent": 0.0}, "ground_state": {"method": "r²SCAN+U", "program": "dft", "energy_above_hull_meV_per_atom": 0, "magnetic_order": "antiferromagnetic"}, "notes_on_the_results": {"notes": ["Every transition is moved up by 1.35 eV, which makes the least direct gap 3.84 eV, as in HSE06. The band gap in HSE06 is 3.80 eV, and without phonons nothing is absorbed between the two.", "The transition across r²SCAN+U's least direct gap is forbidden or nearly so: its Kane energy 2|p|²/m is under 0.01 eV. The first transition at that point whose mean Kane energy is 1 eV or more lies 1.99 eV higher.", "Direct absorption that is under 1 per μm, but can still matter in a thick piece, begins at the least direct gap of 3.84 eV.", "Some polarisation reaches 1 per μm at 4.37 eV, and at 4.58 eV all of them do, a spread of 0.21 eV.", "Up to 11 eV, the mean ε₂, smoothed by 0.1 eV, has peaks of 2.0 at 5.0 eV, 5.7 at 5.8 eV and 6.4 at 9.3 eV.", "The order of its spins splits polarisations that the given structure makes alike, so the spread of the onsets is unsure, and the birefringence may owe something to that order.", "The remaining notes are on the crystal's structure and ground state.", "One compound that might be among its lowest competing phases, Ba₁₇U₁₁O₄₂ (from the Materials Project, space group P-1, with 70 atoms in its primitive cell), went uncalculated, so the energy above the hull may be too low.", "The lowest calculated mixture of competing phases rests on the fitted energy of Cr, with which that metal's compounds are usually off by 0.1 eV for each of its atoms, and seldom by over 0.3. Alloys and other metal-rich compounds of Cr are left out in r²SCAN+U, and one of them might lower the mixture."]}, "run_times": {"this_property": ["HSE06 single point with band energies, 2 runs (20 atoms, 32 k-points, bands at 1 k-point, spin-polarised): 89 s to 3.1 min each on 16 vCPUs.", "PBEsol+U single point, 2 runs (20 atoms, 8 k-points, spin-polarised): 7 to 8 s each on 4 vCPUs (AMD EPYC).", "PBEsol+U search for the lowest filling of the orbitals (20 atoms, 8 k-points, spin-polarised, light settings): 15 s on 4 vCPUs (AMD EPYC).", "r²SCAN+U single point with independent-particle optics, 2 runs (20 atoms, 216 k-points, spin-polarised): 1.7 min (1 k-point for the optics, 83 empty bands) and 22 min (116 empty bands, k·p interpolation between the k-points) on 16 vCPUs (Intel Xeon).", "Together these used 7.5 vCPU-hours."]}}